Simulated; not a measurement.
{"material": "amorphous Si₀.₆Zn₀.₄O₁.₆ on 4H-SiC", "family": "amorphous insulators on GaN and silicon carbide", "design": {"channel": "4H-SiC", "host": "Si", "guest": "Zn", "share": 0.4, "nitrogen": 0}, "what": "one cell of amorphous Si₀.₆Zn₀.₄O₁.₆", "formula": "Zn19O75Si28", "method": "Quenched from the melt with the learned potential PET-MAD, which also gave the vibrations, and relaxed with its cell in r²SCAN (our DFT code). The gap with vibrations is from one snapshot, so its difference from the gap at rest is noisy. A gap is at Γ. It passes over one filled level for every 20 anions, and up to as many empty ones that are spread over fewer than ten atoms. The optical permittivity is from r²SCAN in VASP.", "check_against_measurements": {"summary": "Barriers for holes were compared with 18 photoemission values from three groups, mostly of simple oxides on GaN. A change of insulator within one group's values was 0.63 eV off, against 1.03 eV for predicting no change, but among the metal oxides alone it was hardly better than predicting no change. Barriers for electrons failed the same check (1.6 eV off, no better than no change), and oxynitrides, the interface's own dipole and the other properties are unchecked.", "properties": {"barrier for holes": {"bar": "missed, with an error in a change of 0.63 eV, where 0.5 was allowed and predicting no change gives 1.03", "least_change_taken_as_resolved": "0.65 eV"}}, "failed": {"barrier for electrons": "an error in a change of 1.63 eV, against a bar of 0.50 and 1.60 for predicting no change"}}, "known_limit": "Against 12 measured cases on GaN and SiC, ten of this method's conduction edges were within about 0.8 eV, as often high as low. MgO's was about 3 eV too low, and that of an oxide of Al and Ti 1.5 eV too high. So a change in the barrier for electrons between insulators was no better than predicting none.", "caveats": ["By our own rule, a cell is partly crystallised if its cations' strongest Bragg peak is over half a perfect crystal's. Glassy ones have 0.15 to 0.4 of it, and some lie between.", "The hybrid's gaps of these glasses can miss those of real films by about 2 eV either way. Silica's is 9.9 eV against a measured 8.9 (Afanas'ev and Stesmans, 2000), and MgO's barriers on GaN are 2.3 eV for holes and 0.1 for electrons, against a measured 1.2 and 2.8 (Supardan and colleagues, 2019)."], "quench_ps": 14.7, "partly_crystallised": false, "density_g_cm3": 3.109, "optical_permittivity_zz": 2.501, "gap_ev": {"r2scan": 3.469, "hse06": 4.743, "dielectric_dependent_pbe0": 7.066, "dielectric_dependent_pbe0_with_vibrations": 6.815}, "cations": {"Si": {"anions_around": 4.036, "median_bond_angstrom": 1.624}, "Zn": {"anions_around": 3.737, "median_bond_angstrom": 1.968}}, "largest_force_left_ev_angstrom": 0.036, "structure_from_learned_potential": {"lattice_angstrom": [[12.057, 0.0, 0.0], [0.0, 12.057, 0.0], [0.0, 0.0, 12.057]], "sites_fractional": [["O", 0.8275, 0.3019, 0.7702], ["O", 0.7782, 0.4617, 0.2441], ["O", 0.1577, 0.423, 0.9044], ["O", 0.4536, 0.7842, 0.6025], ["O", 0.7805, 0.906, 0.5043], ["O", 0.9388, 0.3366, 0.1545], ["O", 0.4358, 0.0817, 0.1473], ["Zn", 0.3582, 0.5603, 0.8119], ["O", 0.6255, 0.0666, 0.7277], ["O", 0.1192, 0.2963, 0.0797], ["O", 0.8085, 0.6575, 0.6224], ["O", 0.5757, 0.9848, 0.9309], ["O", 0.465, 0.6939, 0.8025], ["O", 0.4441, 0.1924, 0.7504], ["Si", 0.4056, 0.0182, 0.2621], ["O", 0.3978, 0.5938, 0.5213], ["Zn", 0.4387, 0.242, 0.1202], ["Si", 0.434, 0.1862, 0.4586], ["O", 0.6346, 0.8066, 0.2195], ["Zn", 0.2535, 0.8635, 0.9116], ["O", 0.9099, 0.1035, 0.8079], ["Zn", 0.1433, 0.4479, 0.7346], ["Zn", 0.0684, 0.4345, 0.1593], ["Si", 0.0082, 0.7761, 0.8587], ["Zn", 0.7826, 0.8173, 0.8937], ["Zn", 0.9177, 0.6332, 0.0572], ["Si", 0.1897, 0.2496, 0.5218], ["O", 0.9036, 0.1597, 0.5583], ["O", 0.01, 0.9908, 0.6491], ["Si", 0.8594, 0.2116, 0.8631], ["Si", 0.8532, 0.7013, 0.2803], ["Si", 0.9952, 0.0068, 0.7798], ["O", 0.2754, 0.018, 0.9618], ["O", 0.3595, 0.44, 0.3455], ["Zn", 0.9299, 0.6058, 0.7073], ["Zn", 0.4429, 0.3133, 0.8887], ["Si", 0.9969, 0.2156, 0.0757], ["O", 0.1778, 0.3168, 0.405], ["O", 0.9446, 0.8976, 0.8424], ["O", 0.8814, 0.8218, 0.3272], ["Zn", 0.9912, 0.4583, 0.928], ["O", 0.8057, 0.7072, 0.1488], ["Si", 0.6925, 0.774, 0.1034], ["O", 0.5809, 0.4903, 0.3484], ["Zn", 0.4671, 0.6981, 0.9738], ["O", 0.7173, 0.4744, 0.6916], ["Si", 0.3212, 0.8151, 0.1629], ["O", 0.7862, 0.2392, 0.3061], ["O", 0.8105, 0.0264, 0.3181], ["O", 0.6945, 0.8658, 0.7705], ["Zn", 0.196, 0.637, 0.0116], ["Si", 0.2074, 0.3194, 0.973], ["O", 0.7514, 0.8774, 0.0376], ["Si", 0.8002, 0.1293, 0.2289], ["Si", 0.2289, 0.4392, 0.372], ["O", 0.5386, 0.2301, 0.9883], ["O", 0.7448, 0.176, 0.9282], ["O", 0.5342, 0.7399, 0.4082], ["O", 0.1181, 0.0227, 0.8275], ["Zn", 0.1696, 0.7649, 0.6669], ["O", 0.2421, 0.5739, 0.6858], ["O", 0.2118, 0.739, 0.1586], ["Si", 0.5951, 0.9579, 0.7994], ["Si", 0.6617, 0.2763, 0.9753], ["O", 0.2875, 0.8197, 0.7584], ["O", 0.2023, 0.5107, 0.4816], ["O", 0.9025, 0.707, 0.9091], ["O", 0.2164, 0.7237, 0.5268], ["Si", 0.4854, 0.3948, 0.3229], ["Si", 0.2658, 0.6035, 0.5539], ["O", 0.3321, 0.3212, 0.0186], ["O", 0.6498, 0.3645, 0.8705], ["O", 0.8569, 0.4872, 0.0295], ["O", 0.9432, 0.265, 0.9543], ["O", 0.0298, 0.7351, 0.7321], ["Zn", 0.4303, 0.0007, 0.0061], ["O", 0.3236, 0.2194, 0.5316], ["O", 0.0643, 0.5669, 0.0616], ["Si", 0.7132, 0.5141, 0.3497], ["O", 0.1179, 0.7769, 0.933], ["Zn", 0.3298, 0.2926, 0.6958], ["O", 0.7522, 0.4832, 0.4782], ["O", 0.6062, 0.6263, 0.5732], ["Zn", 0.1143, 0.6488, 0.2405], ["O", 0.9794, 0.9833, 0.44], ["O", 0.4741, 0.9145, 0.7663], ["O", 0.337, 0.6095, 0.9622], ["Zn", 0.7552, 0.8159, 0.6231], ["O", 0.6921, 0.1114, 0.1554], ["Si", 0.8592, 0.9323, 0.4007], ["O", 0.3702, 0.8382, 0.0356], ["O", 0.6175, 0.7066, 0.019], ["Si", 0.5506, 0.1656, 0.6748], ["O", 0.9932, 0.4865, 0.7718], ["Si", 0.1676, 0.0913, 0.9331], ["O", 0.1623, 0.4935, 0.2696], ["O", 0.4221, 0.7506, 0.226], ["O", 0.5004, 0.9378, 0.3136], ["O", 0.3036, 0.9336, 0.2284], ["O", 0.1777, 0.3176, 0.6376], ["O", 0.5159, 0.1292, 0.5486], ["O", 0.9632, 0.6298, 0.2667], ["O", 0.0717, 0.1056, 0.0259], ["Si", 0.5236, 0.8071, 0.2942], ["Si", 0.4958, 0.6845, 0.5234], ["Si", 0.7049, 0.3541, 0.747], ["Si", 0.8215, 0.404, 0.1299], ["O", 0.634, 0.2733, 0.6667], ["Si", 0.7201, 0.5583, 0.5872], ["O", 0.3882, 0.4102, 0.7811], ["O", 0.4981, 0.2945, 0.415], ["Zn", 0.6891, 0.0254, 0.0338], ["O", 0.9127, 0.1356, 0.1492], ["O", 0.502, 0.3535, 0.2012], ["O", 0.3857, 0.1098, 0.3588], ["Zn", 0.8286, 0.2095, 0.4427], ["Si", 0.0013, 0.0708, 0.5393], ["O", 0.7507, 0.6445, 0.3471], ["O", 0.2008, 0.2133, 0.8876], ["Si", 0.4192, 0.7971, 0.7321], ["O", 0.1176, 0.137, 0.5179], ["O", 0.7216, 0.3299, 0.0805]]}, "structure_after_r2scan": {"lattice_angstrom": [[11.805, -0.193, 0.271], [-0.193, 12.298, 0.091], [0.271, 0.091, 11.889]], "sites_fractional": [["O", 0.8343, 0.3043, 0.7633], ["O", 0.779, 0.4581, 0.2467], ["O", 0.1621, 0.4194, 0.902], ["O", 0.452, 0.7782, 0.6034], ["O", 0.7737, 0.9064, 0.5022], ["O", 0.9358, 0.3359, 0.149], ["O", 0.4222, 0.0848, 0.1518], ["Zn", 0.3618, 0.5558, 0.8179], ["O", 0.6318, 0.0723, 0.7252], ["O", 0.1218, 0.2919, 0.0797], ["O", 0.8109, 0.6605, 0.6263], ["O", 0.5779, 0.9828, 0.9295], ["O", 0.4762, 0.7014, 0.8071], ["O", 0.4472, 0.1947, 0.755], ["Si", 0.3993, 0.016, 0.2683], ["O", 0.399, 0.5933, 0.5135], ["Zn", 0.4347, 0.2424, 0.1257], ["Si", 0.4329, 0.1823, 0.462], ["O", 0.6403, 0.8141, 0.2167], ["Zn", 0.2499, 0.865, 0.9186], ["O", 0.9148, 0.1077, 0.8029], ["Zn", 0.1423, 0.4468, 0.7312], ["Zn", 0.0708, 0.4306, 0.1591], ["Si", 0.0018, 0.7838, 0.8608], ["Zn", 0.7504, 0.7905, 0.8917], ["Zn", 0.9158, 0.6282, 0.0492], ["Si", 0.1873, 0.2461, 0.5314], ["O", 0.8967, 0.1552, 0.5551], ["O", 0.9959, 0.9845, 0.6445], ["Si", 0.8655, 0.2144, 0.8558], ["Si", 0.8542, 0.7047, 0.2812], ["Si", 0.9968, 0.0096, 0.7762], ["O", 0.2741, 0.0192, 0.9548], ["O", 0.3572, 0.4356, 0.3492], ["Zn", 0.931, 0.6135, 0.7164], ["Zn", 0.4542, 0.3139, 0.8866], ["Si", 0.9961, 0.2165, 0.0683], ["O", 0.1723, 0.3138, 0.4145], ["O", 0.9512, 0.9055, 0.8513], ["O", 0.881, 0.8248, 0.3236], ["Zn", 0.994, 0.4556, 0.9293], ["O", 0.8152, 0.7128, 0.1464], ["Si", 0.7064, 0.7833, 0.1026], ["O", 0.5786, 0.4868, 0.353], ["Zn", 0.4707, 0.7049, 0.9757], ["O", 0.718, 0.4767, 0.6955], ["Si", 0.3197, 0.8155, 0.1683], ["O", 0.7718, 0.23, 0.3061], ["O", 0.8022, 0.0213, 0.3113], ["O", 0.697, 0.8702, 0.7672], ["Zn", 0.1937, 0.6435, 0.0141], ["Si", 0.2151, 0.3208, 0.9709], ["O", 0.7672, 0.8827, 0.0298], ["Si", 0.7891, 0.1253, 0.2257], ["Si", 0.2237, 0.4352, 0.3787], ["O", 0.5351, 0.2181, 0.9899], ["O", 0.7481, 0.1751, 0.9268], ["O", 0.54, 0.7453, 0.4075], ["O", 0.1254, 0.0379, 0.8081], ["Zn", 0.1769, 0.7661, 0.667], ["O", 0.2476, 0.5727, 0.6901], ["O", 0.2104, 0.735, 0.1643], ["Si", 0.5991, 0.9614, 0.7952], ["Si", 0.6613, 0.2675, 0.9785], ["O", 0.2892, 0.814, 0.7666], ["O", 0.1971, 0.5067, 0.4888], ["O", 0.8909, 0.707, 0.9034], ["O", 0.2146, 0.7161, 0.525], ["Si", 0.4842, 0.3922, 0.3217], ["Si", 0.2654, 0.6007, 0.5547], ["O", 0.3384, 0.3276, 0.02], ["O", 0.6507, 0.3562, 0.8719], ["O", 0.8507, 0.4847, 0.0257], ["O", 0.9488, 0.2694, 0.946], ["O", 0.029, 0.746, 0.7321], ["Zn", 0.4299, 0.0112, 0.0063], ["O", 0.3228, 0.2188, 0.5396], ["O", 0.061, 0.5614, 0.0624], ["Si", 0.7129, 0.515, 0.3513], ["O", 0.109, 0.7764, 0.9397], ["Zn", 0.326, 0.2897, 0.7092], ["O", 0.7553, 0.4897, 0.4794], ["O", 0.6067, 0.6263, 0.5746], ["Zn", 0.1157, 0.6404, 0.2534], ["O", 0.9767, 0.9899, 0.4295], ["O", 0.4771, 0.9178, 0.7586], ["O", 0.3389, 0.6119, 0.9669], ["Zn", 0.7611, 0.8138, 0.6222], ["O", 0.6828, 0.1048, 0.1504], ["Si", 0.8554, 0.9337, 0.3942], ["O", 0.3694, 0.8438, 0.0378], ["O", 0.6316, 0.7189, 0.0114], ["Si", 0.5552, 0.1678, 0.6744], ["O", 0.9939, 0.4938, 0.7737], ["Si", 0.1722, 0.0957, 0.9204], ["O", 0.1575, 0.4871, 0.2756], ["O", 0.4234, 0.7547, 0.2272], ["O", 0.4997, 0.9402, 0.311], ["O", 0.2976, 0.9271, 0.2391], ["O", 0.1728, 0.3123, 0.6481], ["O", 0.5187, 0.1307, 0.5493], ["O", 0.9614, 0.6312, 0.2806], ["O", 0.0691, 0.1101, 0.0124], ["Si", 0.5249, 0.8131, 0.2943], ["Si", 0.4987, 0.684, 0.5227], ["Si", 0.7101, 0.354, 0.7445], ["Si", 0.8176, 0.4004, 0.1296], ["O", 0.6412, 0.2759, 0.6612], ["Si", 0.7219, 0.5619, 0.59], ["O", 0.3964, 0.411, 0.7807], ["O", 0.497, 0.2885, 0.408], ["Zn", 0.701, 0.0223, 0.0253], ["O", 0.907, 0.1376, 0.144], ["O", 0.501, 0.3584, 0.1958], ["O", 0.3802, 0.1011, 0.37], ["Zn", 0.8198, 0.2016, 0.4412], ["Si", 0.9942, 0.068, 0.5361], ["O", 0.7427, 0.6451, 0.3419], ["O", 0.2185, 0.2178, 0.8825], ["Si", 0.4239, 0.7978, 0.7356], ["O", 0.1166, 0.1328, 0.5255], ["O", 0.7179, 0.3227, 0.0835]]}, "run_times": ["r²SCAN and HSE06 on the channel's crystal in our DFT code (8 atoms): 8 s on 16 vCPUs (Intel Xeon).", "melt, quench and vibrations of the glass with PET-MAD, 6 runs (122 atoms): 2,697 to 2,878 s each on 4 vCPUs (AMD EPYC).", "r²SCAN relaxation of the glass in our DFT code, 6 runs (122 atoms): 126 to 571 s each on 16 vCPUs (AMD EPYC).", "levels of the glass in our DFT code, once with HSE06 and twice with dielectric-dependent PBE0, 6 runs (122 atoms): 327 to 567 s each on 16 vCPUs (AMD EPYC, Intel Xeon).", "melt and quench of the insulator on the channel with PET-MAD, 10 runs (297 atoms): 1,307 to 3,585 s each on 16 vCPUs (AMD EPYC).", "r²SCAN relaxation of the stack in our DFT code, 10 runs (393 atoms): 208 to 593 s each on 16 vCPUs (Intel Xeon)."]}